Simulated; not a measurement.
{"formula": "CsKTe", "space_group": "P4/nmm", "property": "spin–orbit splittings at the band edges", "method": {"name": "r²SCAN with spin–orbit coupling", "program": "dft", "known_error": "In our tests on 11 semiconductors with no atom heavier than tellurium, r²SCAN's split-off energies were typically 5% under the measured ones (in Carrier and Wei, arXiv:cond-mat/0403409), while its gaps are usually too narrow, and its spin splittings have had only one test against measurement (Sakano et al., arXiv:1205.3005)."}, "notes": ["The bands, and so the gap, were made self-consistent with spin–orbit coupling, with no atom moved.", "The crystal has an inversion, which with time reversal keeps every level twofold, so no band's spins are split.", "The remaining notes are on the crystal's structure and ground state.", "The gap in r²SCAN+rVV10 is typically 20 to 30% too narrow, by our tests.", "With spin–orbit coupling a gap in r²SCAN+rVV10 is usually too narrow, so it needn't be nearer the real one than the gap without."], "caution": "The crystal's structure or ground state is in some doubt; see the notes after the results.", "structure": {"origin_choice": 2, "cell": {"a": 5.519, "c": 9.107}, "sites": [["Cs", "2c", 0.25, 0.25, 0.3561], ["K", "2a", 0.75, 0.25, 0], ["Te", "2c", 0.25, 0.25, 0.7711]], "relaxed_in": "r²SCAN+rVV10", "starting_structure": "a calculated one, made by putting other elements into a structure from the Materials Project or the Crystallography Open Database and relaxing it with the learned potential PET-OMat"}, "values": {"r²SCAN_gap_without_the_coupling_eV": 2.57, "r²SCAN_gap_with_the_coupling_eV": 2.35, "valence_top_at": "Γ", "conduction_bottom_at": "Γ", "valence_spin_splitting_meV": 0, "valence_spin_splitting_coefficient_α_eV_Å": 0, "conduction_spin_splitting_meV": 0, "conduction_spin_splitting_coefficient_α_eV_Å": 0}, "ground_state": {"method": "r²SCAN+rVV10", "program": "dft", "energy_above_hull_meV_per_atom": 24, "magnetic_order": "none"}, "notes_on_the_results": {"notes": ["Without the coupling, neither edge is a threefold level that lies clear of the other bands, so no split-off energy is given.", "The remaining notes are on the crystal's structure and ground state.", "The crystal lies 24 meV per atom above another structure of this formula, one from OQMD in space group Pnma."]}, "run_times": {"this_property": ["r²SCAN single point, 2 runs (6 atoms): 6 s (36 k-points) and 11 s (128 k-points) on 4 vCPUs (Intel Xeon).", "r²SCAN single point with band energies, 2 runs (6 atoms, 36 k-points): 7 s (bands at 3 k-points) and 10 s (bands at 43 k-points) on 4 vCPUs (Intel Xeon).", "r²SCAN+SOC single point with band energies (6 atoms, 36 k-points, with a search for the band edges over many further k-points): 5 s on 16 vCPUs (AMD EPYC).", "Together these used 3.6 vCPU-minutes."]}}